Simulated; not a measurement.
{"formula": "Zr2CrIn", "space_group": "P4/mmm", "property": "orbital make-up of the electronic states", "method": {"name": "r²SCAN, with Löwdin's projections of the states", "program": "our DFT code", "known_error": "In our tests on 61 crystals, our DFT code and VASP agreed within 0.05 eV on a centre and 1 point on a share nine times in ten, but another choice of orbitals often changes a share by 10 to 60% of itself, and typically moves a centre by 0.1 eV, or by 0.3 for an early metal's d and 0.7 for a metal's p."}, "notes": ["Our DFT code projects the states on free atoms' orbitals, made orthogonal by Löwdin's method, and our own script averages over energy, so counts and shares are approximate.", "A shell's centre is the mean energy of the middle 80% of its filled states, over all its element's atoms, and its marks are the means around their 10% and 90% points. Its count includes its share of the bonds, so a formally empty shell has one too.", "Energies are from the Fermi level, and states are counted down to −17 eV. A shell may have gaps between its marks, so its centre is a mean and needn't be a level. Weight in a distant band can pull a mark far out, and the centre too.", "Densities of states are of both spins, and are converged to about 5%, except beside narrow peaks and in dips. Those at the Fermi level are averaged over about 0.1 eV, so beside a steep edge they take in its tail.", "The rest of the states lies in shells that aren't named, such as most elements' outer s, or in no orbital, as between the atoms. Most metals' empty p shells aren't projected on, so their neighbours' counts and shares take in part of that weight.", "These states are calculated without spin–orbit coupling, which would split In 5p.", "The remaining notes are on the crystal's structure and ground state.", "r²SCAN puts the magnetic metals Cr, Fe and Co too low in energy beside many of their compounds, so one that has been made can seem unstable, most of all where that element is among its competing phases.", "r²SCAN can give a metal moments that are too large, or that the real one lacks, and can choose the wrong order."], "structure": {"cell": {"a": 3.356, "c": 7.049}, "sites": [["Zr", "2g", 0, 0, 0.2197], ["Cr", "1c", 0.5, 0.5, 0], ["In", "1d", 0.5, 0.5, 0.5]], "relaxed_in": "r²SCAN", "starting_structure": "a calculated one from the Alexandria database"}, "values": {"filled_shells": {"Zr 4d": {"electrons_per_atom": 3.1, "centre_eV": -1.82, "lower_mark_eV": -3.9, "upper_mark_eV": -0.4}, "Cr 3d": {"electrons_per_atom": 5.1, "centre_eV": -1.56, "lower_mark_eV": -2.6, "upper_mark_eV": -0.3}, "In 5s": {"electrons_per_atom": 1.1, "centre_eV": -6.2, "lower_mark_eV": -8.1, "upper_mark_eV": -3.3}, "In 5p": {"electrons_per_atom": 2.4, "centre_eV": -2.61, "lower_mark_eV": -6.0, "upper_mark_eV": -0.6}}, "states_at_the_fermi_level_per_eV_per_atom": 0.74, "mean_states_per_eV_per_atom_in_ranges_from_the_fermi_level": {"−1.5 to 0 eV": 0.94, "−0.3 to 0 eV": 0.92, "0 to 0.3 eV": 0.54, "0 to 1.5 eV": 0.9}, "shares_at_the_fermi_level_percent": {"Cr 3d": 47, "Zr 4d": 43, "In 5p": 6, "the rest": 4}, "states_at_the_fermi_level_per_eV_per_atom_of_its_element": {"Zr 4d": 0.63, "Cr 3d": 1.38, "In 5s": 0.012, "In 5p": 0.18}}, "ground_state": {"method": "r²SCAN", "program": "our DFT code", "energy_above_hull_meV_per_atom": 185, "magnetic_order": "ferromagnetic"}, "notes_on_the_results": {"notes": ["Within 1.5 eV of the Fermi level the density of states, per eV and atom and averaged over about 0.1 eV, is highest (1.34) at +1.25 eV. Within 1.5 eV of the Fermi level it is lowest (0.34) at +0.30 eV."]}, "run_times": {"this_property": ["Our DFT code, r²SCAN single point with density of states (4 atoms, 605 k-points, 4,000-point k-mesh for the density of states, spin-polarised): 23 s on 16 vCPUs (Intel Xeon)."]}}